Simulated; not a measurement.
{"formula": "Al2S3", "space_group": "Cc", "property": "Bader charges", "method": {"name": "r²SCAN, with Bader's analysis of the density", "program": "our DFT code", "known_error": "In our tests on over 100 crystals, our DFT code's and VASP's mean charges of an element differed by 0.01 e in the median, and by about 0.3 e at most, in perchlorates, where our DFT code's match a calculation with all the electrons."}, "notes": ["Sites are numbered by element in the order of the structure's list, and are given only where an element's atoms differ by 0.05 e or more.", "A Bader charge is not an oxidation state: in a salt it's usually smaller, and in an alloy it also counts how the atoms share the space.", "Our own script averages the atoms' charges, and gives any maximum of the density on a bond between two like atoms of a non-metal or metalloid to those atoms.", "The remaining notes are on the crystal's structure and ground state.", "The gap in r²SCAN is typically 20 to 30% too narrow, by our tests."], "values": {"mean_charges_e": {"Al": 2.35, "S": -1.56}, "charges_of_unlike_sites_e": {"S1": -1.58, "S2": -1.52, "S3": -1.59}, "mean_basin_volumes_Å3": {"Al": 5.2, "S": 33.0}}, "structure": {"cell": {"a": 11.287, "b": 6.474, "c": 7.038, "beta": 121.57}, "sites": [["Al", "4a", 0, 0.0671, 0], ["Al", "4a", 0.1579, 0.4034, 0.4863], ["S", "4a", 0.0346, 0.4103, 0.1039], ["S", "4a", 0.1972, 0.0916, 0.6218], ["S", "4a", 0.3637, 0.423, 0.1167]], "relaxed_in": "r²SCAN", "starting_structure": "a calculated one from the Materials Project"}, "ground_state": {"method": "r²SCAN", "program": "our DFT code", "energy_above_hull_meV_per_atom": 0, "magnetic_order": "none"}, "run_times": {"this_property": ["Our DFT code, r²SCAN single point with Bader charges (10 atoms, 180 k-points): 22 s on 4 vCPUs (AMD EPYC)."]}}